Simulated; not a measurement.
{"formula": "ZrNi3Zn9", "space_group": "C2/m", "property": "electric field gradients and quadrupole couplings", "method": {"name": "r²SCAN", "program": "our DFT code", "known_error": "In our tests on 74 crystals, 83 quadrupole couplings of various elements lay typically 10% from the measured ones, and within 25% four times in five, though small ones can be far off."}, "notes": ["The gradients are for atoms at rest. Vzz is the tensor's principal value of largest size. A coupling is the size of eQVzz/h, for the isotope's tabulated quadrupole moment Q (Stone, IAEA, INDC(NDS)-0833, 2021). A site's number counts its element's sites in the structure's order."], "caution": "Some of these results are doubtful; see the notes after them.", "values": {"sites": {"Zr": {"Vzz_1e21_V_per_m2": 4.78, "asymmetry": 0.65, "isotope": "91Zr", "quadrupole_coupling_size_MHz": 20.4, "highest_NQR_line_MHz": 5.71}, "Ni1": {"Vzz_1e21_V_per_m2": -0.74, "asymmetry": 0.31, "isotope": "61Ni", "quadrupole_coupling_size_MHz": 2.92, "highest_NQR_line_MHz": 1.48}, "Ni2": {"Vzz_1e21_V_per_m2": -1.15, "asymmetry": 0.88, "isotope": "61Ni", "quadrupole_coupling_size_MHz": 4.49, "highest_NQR_line_MHz": 2.52}, "Zn1": {"Vzz_1e21_V_per_m2": -5.24, "asymmetry": 0.85, "Vzz_axis": "along a (towards a neighbouring Ni)", "isotope": "67Zn", "quadrupole_coupling_size_MHz": 15.5, "highest_NQR_line_MHz": 4.19}, "Zn2": {"Vzz_1e21_V_per_m2": -4.77, "asymmetry": 0.94, "Vzz_axis": "at 44° to its shortest bond (to Ni)", "isotope": "67Zn", "quadrupole_coupling_size_MHz": 14.1, "highest_NQR_line_MHz": 3.75}, "Zn3": {"Vzz_1e21_V_per_m2": -3.83, "asymmetry": 0.58, "Vzz_axis": "at 42° to its shortest bond (to Ni)", "isotope": "67Zn", "quadrupole_coupling_size_MHz": 11.3, "highest_NQR_line_MHz": 3.2}}}, "structure": {"cell": {"a": 4.912, "b": 11.969, "c": 6.455, "beta": 111.72}, "sites": [["Zr", "2a", 0, 0, 0], ["Ni", "2c", 0, 0, 0.5], ["Ni", "4e", 0.25, 0.25, 0], ["Zn", "2d", 0, 0.5, 0.5], ["Zn", "8j", 0.1088, 0.3904, 0.2123], ["Zn", "8j", 0.1546, 0.1748, 0.3369]], "relaxed_in": "r²SCAN", "starting_structure": "a calculated one from the Alexandria database"}, "ground_state": {"method": "r²SCAN", "program": "our DFT code", "energy_above_hull_meV_per_atom": 5, "magnetic_order": "none"}, "notes_on_the_results": {"notes": ["The gradient at Ni1 and Ni2 is less sure than the known error says. In our repeats of gradients over 0.3 × 10²¹ V/m² that passed our other checks, our DFT code's and VASP's sizes differed by over a quarter at 17 of 48 sites of Ni and 12 of 44 of Ir, against 4% of all others.", "At Zr, Ni1 and Ni2, a coarser mesh of k-points may change the gradient by up to a quarter, or by 0.04 × 10²¹ V/m² where it is small.", "Where the asymmetry is near 1, Vzz's sign and axis say little."]}, "run_times": {"this_property": ["Our DFT code, r²SCAN single point with electric field gradients, 2 runs (13 atoms): 23 s (600 k-points) and 42 s (1,120 k-points) on 16 vCPUs (AMD EPYC)."]}}